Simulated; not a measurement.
{"formula": "MoTe2", "space_group": "P-6m2", "property": "quasiparticle band gap", "method": {"name": "G₀W₀ from r²SCAN, without phonons or spin–orbit coupling, but for the values that name the coupling", "program": "dft", "known_error": "In our tests on nine chalcogenides, nitrides and silicides of early transition metals, G₀W₀ from r²SCAN missed the measured gap by 0.15 eV on average, and was usually too wide."}, "notes": ["For the gap with spin–orbit coupling, each band edge is moved as the coupling moves it in r²SCAN.", "The DFT code gives the quasiparticle levels, and our own scripts extrapolate them in plane waves and k-points and interpolate them onto a denser mesh of k-points.", "Coordinates of k are in the reciprocal axes of the conventional cell."], "structure": {"cell": {"a": 3.537, "c": 7.83}, "sites": [["Mo", "1a", 0, 0, 0], ["Te", "2h", "1/3", "2/3", 0.2294]], "relaxed_in": "r²SCAN+rVV10", "starting_structure": "a calculated one from the Alexandria database"}, "values": {"band_gap_eV": 1.35, "gap_type": "indirect, but nearly direct", "valence_top_at": "H", "conduction_bottom_at": "near k = (0.2, 0.19, 0)", "least_direct_gap_eV": 1.4, "least_direct_gap_at": "H", "numerical_error_eV": 0.11, "quasiparticle_weight_at_valence_top": 0.72, "quasiparticle_weight_at_conduction_bottom": 0.74, "gap_between_the_same_states_in_r²SCAN_eV": 1.12, "gap_between_the_same_states_with_bare_exchange_eV": 5.0, "band_gap_with_spin_orbit_eV": 1.23, "least_direct_gap_with_spin_orbit_eV": 1.26}, "measured": ["Measured on MoTe2 (P63/mmc): band gap 0.85 eV (ionic gate spectroscopy).", "Measured on MoTe2 (phase not stated): band gap 1.0 eV (bulk).", "Measured on MoTe2 (phase not stated): band gap 1.0 eV (layer-type structure).", "Measured on MoTe2 (P63/mmc): smallest direct gap 1.06 eV (spectroscopic ellipsometry).", "Measured on Te2Mo (P63/mmc): smallest direct gap 1.03 eV (room-temperature photoluminescence)."], "ground_state": {"method": "r²SCAN+rVV10", "program": "dft", "energy_above_hull_meV_per_atom": 34, "band_gap_eV": 1.1, "band_gap_with_spin_orbit_eV": 0.98, "magnetic_order": "none"}, "notes_on_the_results": {"notes": ["G₀W₀ starts from r²SCAN without rVV10, whose gap on this structure is 1.12 eV.", "Other k-points, in another valley or along a flat band, lie so near an edge in energy that whether the gap is direct is too close to tell. Taken at face value, the valence band is 0.06 eV lower at a point near k = (0.33, 0.33, 0.17) than at H, and the conduction band is 0.04 eV higher at K than at a point near k = (0.2, 0.19, 0).", "On 196 k-points, with the screening and the empty bands cut off at 100 eV, G₀W₀'s gap is an unconverged 1.29 eV. Extrapolating the mesh, from 108 and 196 points, changes that by +0.01 eV. Extrapolating the basis, by runs with harder PAW files and cutoffs of up to 400 eV on a coarser mesh, and by a remainder that is fitted to higher cutoffs in small cells, changes it by +0.04 eV. An edge lies between the mesh's points, where the correction is interpolated. The numerical error is about ±0.11 eV, mostly from interpolating between the mesh's k-points.", "The remaining notes are on the crystal's structure and ground state.", "The crystal lies 34 meV per atom above another structure of this formula, a measured one (COD 9009147) in space group P6_3/mmc."]}, "run_times": {"this_property": ["G₀W₀@r²SCAN quasiparticle energies with their ground state, 6 runs (3 atoms): from 6 s (9 k-points, 216 bands, 100 eV screening cutoff) to 80 s (9 k-points, 1,564 bands, 400 eV screening cutoff) on 4 vCPUs (AMD EPYC), summing to 3.0 min.", "r²SCAN+rVV10 single point with band energies, 2 runs (3 atoms, 147 k-points): 4 s (bands at 2 k-points) and 7 s (bands at 37 k-points) on 4 vCPUs (AMD EPYC).", "r²SCAN single point, 2 runs (3 atoms): 5 s (147 k-points) and 6 s (605 k-points) on 4 vCPUs (AMD EPYC).", "r²SCAN single point with band energies, 3 runs (3 atoms, 147 k-points): from 5 s (bands at 14 k-points) to 7 s (bands at 78 k-points) on 4 vCPUs (AMD EPYC), summing to 18 s.", "r²SCAN+SOC single point with band energies (3 atoms, 147 k-points, with a search for the band edges over many further k-points): 11 s on 4 vCPUs (AMD EPYC).", "r²SCAN single point with band energies (3 atoms, 147 k-points, bands at 4 k-points): 6 s on 4 vCPUs (AMD EPYC).", "Together these used 16 vCPU-minutes."]}}